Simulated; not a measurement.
{"formula": "Y5Se5S2", "space_group": "C2/m", "property": "optical response and colour of a metal", "method": {"name": "r²SCAN+rVV10", "program": "dft", "known_error": "In our tests on 21 metals, its reflectance near 633 nm missed the measured one by 4 percentage points in the median, but by 19 to 28 in copper, TiN and AuAl₂, and in an earlier test by 38 in VN."}, "notes": ["The spectrum is that of independent particles, without local fields or spin–orbit coupling. The free electrons' damping isn't calculated, but taken as 0.1 eV. The transitions between bands are smeared by 0.1 eV, and their lifetimes, which would smooth peaks and dips, are left out.", "A reflectance is a flat surface's at normal incidence, and the colour is that of its mirror reflection in daylight. They and ε are means over polarisations. The film is free-standing and has that mean ε, and the sunlight is AM1.5G. The sphere is far smaller than the wavelength, and a value for a range is a mean over photon energy. The dip is the lowest clear local minimum from 390 to 750 nm, and its place is only rough.", "The lowest plasmon is taken as the first energy at which ε₁ rises through zero with an ε₂ under 2, or under 5 if that zero is sharp. The strongest peak of energy loss can lie far higher. Over 8 eV ε₁ often grazes zero, so the plasmon can be many eV wide, and another zero could have counted. Its energy hasn't been tested against measurement."], "values": {"unscreened_plasma_energy_of_free_electrons_eV": 2.06, "least_unscreened_plasma_energy_over_polarisations_eV": 1.03, "polarisation_of_plasmon_and_onset": "in the direction in which the crystal conducts best", "lowest_plasmon_eV": 17.72, "interband_onset_eV": null, "reflectance_percent": {"450 nm": 23, "550 nm": 19, "633 nm": 16, "650 nm": 15}, "permittivity_at_633_nm": {"ε1": 5.3, "ε2": 0.85}, "dip_in_reflectance": {"wavelength_nm": 720, "reflectance_percent": 14}, "interband_ε2": {"0.5 eV": 3.8, "0.75 eV": 3.6, "1 eV": 4.1, "1.25 eV": 3.9, "1.5 eV": 2.1, "2 eV": 0.74, "3 eV": 0.99, "5 eV": 9.1}, "colour_CIELAB": {"L*": 50, "a*": -1, "b*": -9, "C*": 9}, "sunlight_absorbed_by_an_opaque_piece_percent": 77, "daylight_through_a_10_nm_film_percent": 86, "width_of_hyperbolic_range_eV": 0.49, "absorption_of_a_small_sphere_in_water_um2_per_um3": {"400 to 700 nm": 1.8, "700 to 1350 nm": 7.3}, "mean_interband_ε2_from_800_to_2500_nm": 3.7}, "structure": {"cell": {"a": 13.186, "b": 3.935, "c": 11.872, "beta": 105.42}, "sites": [["Y", "2a", 0, 0, 0], ["Y", "4i", 0.1103, 0, 0.4145], ["Y", "4i", 0.3098, 0, 0.1919], ["Se", "2d", 0, 0.5, 0.5], ["Se", "4i", 0.2561, 0, 0.6476], ["Se", "4i", 0.3389, 0, 0.9478], ["S", "4i", 0.0402, 0, 0.7882]], "relaxed_in": "r²SCAN+rVV10", "starting_structure": "a calculated one from the Alexandria database"}, "ground_state": {"method": "r²SCAN+rVV10", "program": "dft", "energy_above_hull_meV_per_atom": 0, "magnetic_order": "none"}, "notes_on_the_results": {"notes": ["The free electrons' plasma energy is 2.06 eV (3.0 along b, 1.6 at 12° from a and 1.0 at 27° from c). The plasmon is given for light polarised in the direction in which the crystal conducts best. That polarisation's ε₁ first rises through zero at 1.04 eV, but with an ε₂ of 2.1 that is too damped to count as a plasmon. With such a loss a zero counts only if its width is under a fifth of its energy, and this one's width is 0.28 eV, which depends on the assumed damping. The lowest zero that is sharp, or has little loss, is the plasmon at 17.72 eV.", "Up to 8 eV, the mean ε₂ of the transitions between bands has a local peak of 10 at 4.2 eV. For light polarised in the direction in which the crystal conducts best, the ε₂ of the transitions between bands is already over 1 at 0.3 eV, the lowest energy that is looked at, so no onset is given. But it falls under 1 higher up. Counting only energies below 5 eV, it stays there longest from 1.98 eV, and that stretch ends at 3.04 eV. A clear window, in which it stays under 1 just above the plasmon, is looked for only where the plasmon lies under 5 eV.", "At 633 nm, depending on the polarisation, the reflectance runs from 13 to 20%, a contrast of 6 points by the unrounded values.", "Between 0.5 and 5 eV, a small sphere of it in water absorbs with its most prominent peak at 0.88 eV, where its cross-section for each volume is 20 μm² per μm³ and ε is −3.5 + 1.9i for the polarisation that absorbs most. By 5 eV that cross-section has risen further, to 31. The sphere's plasmon needs ε₁ near −3.5 and a small ε₂.", "From 0.38 eV to 0.87 eV the crystal is hyperbolic: ε₁ is negative for one polarisation and positive for another, and in both larger in size than ε₂. The loss matters least at 0.71 eV, where ε is −10 + 3.0i along b and 10 + 4.4i at 8° from a. Its lower end is set by the positive ε₁, and just beyond it ε is 4.1 + 4.4i at 42° from c. Its upper end is set by the positive ε₁, and just beyond it ε is 9.8 + 10i along a."]}, "run_times": {"this_property": ["r²SCAN+rVV10 single point with independent-particle optics (12 atoms, 225 k-points, 183 bands, k·p interpolation between the k-points): 67 s on 16 vCPUs (AMD EPYC)."]}}